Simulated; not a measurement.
{"formula": "FeGeOSe", "space_group": "Pca2_1", "property": "electric field gradients and quadrupole couplings", "method": {"name": "r²SCAN", "program": "dft", "known_error": "In our tests on 74 crystals, none a known magnet or with a U, 83 quadrupole couplings lay typically 10% from the measured ones, but small ones can be far off, and in four salts with nearly degenerate d orbitals Fe's Mössbauer splittings were mostly 1.6 to 3 times too large."}, "notes": ["The gradients are for atoms at rest. Vzz is the tensor's principal value of largest size. A coupling is the size of eQVzz/h, for the isotope's tabulated quadrupole moment Q (Stone, IAEA, INDC(NDS)-0833, 2021).", "The remaining notes are on the crystal's structure and ground state.", "r²SCAN can choose the wrong magnetic order, or give one to a crystal that really has none."], "caution": "Some of these results are doubtful; see the notes after them.", "values": {"sites": {"Fe": {"Vzz_1e21_V_per_m2": 11.8, "asymmetry": 0.53}, "Ge": {"Vzz_1e21_V_per_m2": -12.7, "asymmetry": 0.61, "isotope": "73Ge", "quadrupole_coupling_size_MHz": 60.1, "highest_NQR_line_MHz": 9.7}, "O": {"Vzz_1e21_V_per_m2": -8.2, "asymmetry": 0.81, "isotope": "17O", "quadrupole_coupling_size_MHz": 5.07, "highest_NQR_line_MHz": 1.39}, "Se": {"Vzz_1e21_V_per_m2": 9.51, "asymmetry": 0.25}}}, "structure": {"cell": {"a": 8.091, "b": 7.036, "c": 5.373}, "sites": [["Fe", "4a", 0.0876, 0.1496, 0], ["Ge", "4a", 0.1088, 0.6089, 0.1415], ["O", "4a", 0.0233, 0.4112, 0.9421], ["Se", "4a", 0.0978, 0.1329, 0.4741]], "relaxed_in": "r²SCAN", "starting_structure": "a calculated one from the Open Quantum Materials Database"}, "ground_state": {"method": "r²SCAN", "program": "dft", "energy_above_hull_meV_per_atom": 215, "magnetic_order": "antiferromagnetic"}, "notes_on_the_results": {"notes": ["By Löwdin's projections, O's p orbital along the axis of Vzz holds 1.83 electrons, and the two across it 1.61 each on average. These counts move charge from anions to cations, so they compare only between sites with like neighbours, and to about 0.03 electron. In our tests such counts followed large changes of a gradient, but not always those of about 10%.", "The gradients are those of the magnetic state, whose order, uneven filling of the orbitals or slight distortion can give a site a gradient or an asymmetry that the structure's symmetry forbids. Where it makes a site's atoms differ, the largest is given. Vzz runs from +11.4 to +11.8 at Fe, from −12.7 to −12.3 at Ge and from +8.95 to +9.51 at Se. An NQR line leaves out the hyperfine field of that order, which would split it.", "Where the asymmetry is near 1, Vzz's sign and axis say little.", "The remaining notes are on the crystal's structure and ground state.", "In its magnetic order, a distortion shifts atoms by up to 0.02 Å, which is averaged out in the structure that is given.", "Without a U, the gap in r²SCAN of a compound with moments on an open d shell can be several times too narrow."]}, "run_times": {"this_property": ["r²SCAN single point with electric field gradients (32 atoms, 75 k-points, spin-polarised): 3.8 min on 16 vCPUs (AMD EPYC).", "r²SCAN single point (32 atoms, 75 k-points, spin-polarised): 5.1 min on 16 vCPUs (AMD EPYC).", "Together these used 2.4 vCPU-hours."]}}